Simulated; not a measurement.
{"film": "Mo", "face": "Mo(110)", "precursor": "MoOCl3", "co_reactants": ["SiH(CH3)3"], "about": "A calculated cycle of thermal atomic layer deposition (ALD), in growth on one face of the film itself, so it says nothing of nucleation on another material. Its values are calculated, and use a measurement only where they say so. The precursor and the process may never have been tried, and volatility wasn't calculated. * marks an adsorbed species, (g) a gas and (s) a solid. Formulas show which atoms are joined, and no multiple bonds.", "caveat": "In rev-vdW-DF2's tests of this slab with Cl, CO and an adatom, a finer k-mesh than the energies' moved an energy of adsorption by up to 0.03 eV (1.5%), a wider cell (where the site was the same) by 0.02 eV (0.8%), and more held layers by 0.02 eV (0.9%), where the percentages are of those energies' mean size.", "series": ["Thermal ALD on Mo(110) with SiH(CH3)3, in which the metal's precursor changes", "Thermal ALD on Mo(110) from MoOCl3, in which the co-reactant changes", "Thermal ALD from MoOCl3 and SiH(CH3)3, in which the film or its face changes"], "conditions": "MoOCl3 at 10 Pa for 2 s, then SiH(CH3)3 at 100 Pa for 10 s, each followed by 5 s in vacuum. Single MoOCl3 units are in equilibrium with larger molecules, which are taken to land as such units with no barrier.", "method": {"slab": "The slab was cut from the crystal at rev-vdW-DF2's lattice (a = 3.149 Å), and is 6.7 Å thick, with its lowest 50% of atoms held.", "dft": "Plane-wave PAW DFT in our DFT code. Each adsorbed fragment and each step was calculated alone on a slab about 11 to 14 Å wide. Learned potentials proposed poses and paths, and rev-vdW-DF2 gave the structures and the adsorbates' harmonic vibrations. r²SCAN+rVV10, optB88-vdW and RPBE are single points on those. optB88-vdW is close kin to rev-vdW-DF2, so their agreement shows little. RPBE has no dispersion, and can leave a molecule unbound on those structures, which acts as a false barrier to its landing, so its kinetics means little for bulky precursors.", "network": "The steps were listed by rule: the loss of each ligand, the scissions of small fragments, chosen transfers of H and of ligands, and the ways to volatile products. A step outside that list may be faster. A metal complex or silane that any of our cycles doses is taken only in the pose in which it lands, even where a step makes it on the face. Some have a form that is lower by 0.2 to about 2 eV, so such a step can be far too slow. No step here joins C* to C2*, which can matter. ", "rates": "Harmonic transition-state theory, on the adsorbates' own modes less a saddle's lowest, with those under 50 cm⁻¹ raised to that, and ideal gases with their full entropy. There's no tunnelling, and equivalent paths count once. Diffusion and a molecule's landing in its adsorbed state are assumed to have no barrier. An atom joins or leaves a solid, with no barrier, as a bare adatom. On a flat face a lone one usually lies well above the solid, so the last ligand may leave more easily at a real step or island. A metal atom can also do so with one of the face's O, as at a kink, and in a further run with one halogen. Either can give etching, which may or may not be real. Where DFT's layers of a compound film's own elements, or of Al or Zn, gather into islands, atoms also pass straight between those and the solids, which can speed etching as well as growth, though a step's values are a lone adatom's. Other atoms first have to leave theirs.", "simulation": "Our own mean-field rate equations, with 15 sites a nm² and nothing fitted to measurements, ran from the clean face for up to 100 cycles. Residues can go on building up for thousands, so even a growth that isn't marked as still changing may later fall, or stop. By-products never return, one with a metal, Si or B but no C or H leaves no faster than its vapour pressure in that functional allows (where it isn't also a reactant, and the calculated solids and 100 Pa of O2 can make it up; RPBE's is often many powers of ten above the others', and can give false etching), and the face keeps its structure. In a cycle, residues stay on top and block the face, and a solid that their chemical potentials favour is only noted. The precursor was also run by itself, on the steps that all its cycles on this face share, and once more with its metal's carbides, nitrides, oxides and phosphides free to grow and one atomic layer of the film within reach. Any carbon of its own can also become graphite, with no barrier, in a third such run, and in no other. In those three its own O, and its N except on a nitride, are crowded as its other fragments are. No other solid has a surface of its own, so the model can miss the growth of an oxide that ends a real window. The cycles ended sooner only where they repeated exactly, or were very slow to integrate. Any others are marked as still changing if their deposit varied by over 5% plus 0.005 atoms a nm² in the last 30, unless they swing. A swing's mean can depend on the time steps. Si or B that nothing takes up stays adsorbed, so its dose limits itself by assumption. Bare foreign adatoms that are under 1e-20 a site name no solid, unless the face also holds islands of them, or bare carbon chains.", "crowding": "A fragment's binding weakens as in DFT's layers of it, or of one with the same two or more atoms other than H, and steeply beyond the densest, which a small cell can make too sharp for a large ligand. Any other, and NH3, is raised by the layer's spreading pressure times its van der Waals footprint, and if it's volatile by at most its binding. Any attraction in DFT's layers is left out, unless single atoms gather into islands. A gas with a calculated vapour pressure counts as volatile above 1e-4 Pa, a sharp switch that can itself start or stop the growth. Only this cycle's own layers lend their curves, so another cycle on this face may crowd the same fragment differently. A molecule that may lie on top of the layer takes almost no room, so one that evaporates slowly can pile up past a layer. A metal complex's saddle is raised as its reactants are, and any other by the mean of its two sides. There are no hydrogen bonds between unlike species, so NH3 and H2O are hindered too much. In 5678 of our rev-vdW-DF2 calculations of a fragment or a saddle in a layer of another, made after this rule was chosen, the mean rise was 0.52 eV, and 0.80 eV by this rule, whose mean error was 0.50 eV (77% of the rises' mean size). 40% of those layers were of O, CO, Cl or F, and 75% on pure metals. A full layer can jam, since a step's products need their whole size in it, which can give a false lack of growth. Growth can be very sensitive to those sizes: making one residue 7% smaller cut one cycle's a hundredfold, and giving fragments that differ only in H their own sizes, in place of one, moved some onsets by over 200 K, in several functionals alike. The model also assumes that H crowds only H, that bare metal atoms crowd only each other, that a co-reactant's own O, N, halogen, Si, B, Al or Zn species crowd only each other (but for O beside a halide or oxide precursor), and that all the rest crowd each other. In DFT's layers those groups do crowd each other. The assumption stands in for a real layer's defects and for reactions on top of it, so the groups' amounts can add up to more than a real face holds. One further run has a single group."}, "checks_against_measurements": ["This model missed our pass mark against published processes (70% of each outcome right, and temperatures within 50 K, better than guessing their median and 75% in order). So did an earlier version, whose cases guided its changes. It ran at its own doses, on flat faces, and is fitted to no case, but wasn't built blind to any. Growth counted, self-limited or not, at any temperature that the paper tried, unless one foreign solid stayed favoured. The figures are rev-vdW-DF2's. Its new cases are too few for a pass. Of 6 processes that grew the metal, it grew it in 3, but all of those are just old cases with one more dose. In 6 that grew an oxide or a nitride, it grew no metal, but nothing else either. For 7 precursors, its temperatures of decomposition were a mean 219 K from the published ones (42% of the absolute temperature; +162 K with its sign), or 120 K (23%; +40 K) if their carbon can become graphite, against 85 K for guessing their median. Many of the published ones are only upper bounds, and one is disputed. On the old cases, which are no test of the changes, it grew the metal in 19 of the 24 that did (RPBE in 4, and rev-vdW-DF2 in 2 if every adsorbate crowds every other), and wrongly in 3 of the 11 that didn't. It was off by 78 K (16%; +58 K) in 18 lowest reported temperatures of growth, against 47 K for guessing, and by 267 K (50%; +255 K) in 8 of decomposition, or 126 K (24%; +37 K) with graphite, against 86 K. Temperatures outside 50 to 650 °C count as those ends, and without graphite 9 of the 15 precursors didn't decompose below 650 °C. Most of the processes that grew the metal burn the ligands of Ru, Rh or Ir, and none confirms the model's growth from a chloride, or of a silicide or an aluminide.", "Against the tabulated enthalpies of 26 whole reactions of 12 precursors (halides, carbonyls and RuO₄), for each molecule of precursor, the mean absolute error was 1.57 eV (47% of the mean size) in rev-vdW-DF2, 1.59 (47%) in r²SCAN+rVV10, 1.94 (57%) in optB88-vdW and 1.76 (52%) in RPBE. Every one was too far uphill in every method, so the methods' spread doesn't show this error. VASP repeated three of them in all but RPBE, and was a further 0.05 to 0.36 eV uphill (2% to 13% of the error). In rev-vdW-DF2, 93 differences between them of over 0.3 eV (5.1 on average) were 15% off, and 95% had the right sign. So rev-vdW-DF2 missed our pass mark (0.5 eV and 15%). For 3 that burn two precursors' ligands, the mean absolute error was 5.53 eV (8.9% of the mean size) in rev-vdW-DF2, 4.46 (7.1%) in r²SCAN+rVV10, 5.67 (9.1%) in optB88-vdW and 4.88 (7.8%) in RPBE. So rev-vdW-DF2 missed our pass mark (the same).", "Against 15 barriers of small molecules on Ru, Rh, Ir and NiAl, derived from measurements (three are those of functionals that match molecular beams, one of them RPBE), the mean absolute error was 0.41 eV (46% of the mean size) in rev-vdW-DF2, 0.50 (55%) in r²SCAN+rVV10, 0.35 (39%) in optB88-vdW and 0.16 (18%) in RPBE. On average rev-vdW-DF2 put the 7 from the gas 0.56 eV (77%) too low, the 5 splittings on the surface 0.29 eV (31%) too low and the 3 recombinations 0.28 eV (22%) too high. In rev-vdW-DF2, 29 differences between them of over 0.2 eV (0.87 on average) were 58% off, and 86% had the right sign. So rev-vdW-DF2 missed our pass mark (0.2 eV and 25%, with differences under 50% off and 85% right in sign). RPBE met it. Trends between faces are barely tested. No measured case had a halogen, a precursor or a large ligand, or was on Mo or a silicide.", "Against 9 binding energies of H, O and small molecules on Ru, Rh and Ir, derived from measurements, the mean absolute error was 0.33 eV (29% of the mean size) in rev-vdW-DF2, 0.49 (43%) in r²SCAN+rVV10, 0.33 (29%) in optB88-vdW and 0.29 (25%) in RPBE. In rev-vdW-DF2, all of them were too strong. RPBE's error is mostly that of NH₃ and two alkanes, which it binds too weakly or not at all. In rev-vdW-DF2, 7 differences between them of over 0.2 eV (0.61 on average) were 25% off, and 100% had the right sign. So rev-vdW-DF2 missed our pass mark (0.2 eV and 25%, with differences under 50% off and 85% right in sign). Trends between faces are barely tested. No measured case had a halogen, a precursor or a large ligand, or was on Mo or a compound."], "this_network": {"fragments": 94, "steps": {"with a saddle": 148, "with no saddle on their lowest proposed path": 6, "with an estimated top": 14, "dropped, since a fragment of theirs falls apart by itself": 4, "left out for want of a value": 2}, "layers": 15, "left_out": ["MoCl* + H* → Mo* + HCl*", "SiCl* + H* → HCl* + Si*"]}, "how_steps_are_given": "Each functional's list is the reaction energy and the barrier (electronic, in eV), and log10 of the rate constant per second at 200, 300 and 400 °C. All are for the bare face, and count from reactants that lie apart, so crowding changes them. A rate is the constant times each reactant's coverage, and a landing's is for one site at its dose's pressure. The bonds and the prefactor are rev-vdW-DF2's, and the prefactor goes with the electronic barrier at 300 °C. The lists of fastest steps rank only scissions, chosen transfers and desorption, and not additions or most other reverse steps, which may be faster.", "cycle": {"simulation": "rev-vdW-DF2's at 400 °C", "outcome": "no growth of Mo, with solid C favoured", "route": "A closed route for one unit of film, which doesn't run at any useful rate. It's pieced together from the commonest steps in any of that simulation's cycles, with a preference for taking up a co-reactant and for ordinary by-products.", "net": {"reaction": "MoOCl3(g) + 8/3 SiH(CH3)3(g) → Mo(s) + 7/3 SiCl(CH3)3(g) + 1/3 SiCl2(g) + CO(g) + 17/6 H2(g)", "electronic energy, and free energy at 200, 300 and 400 °C with each gas at 1 bar, in eV": {"rev-vdW-DF2": [0.48, -1.32, -1.62, -1.92], "r²SCAN+rVV10": [0.82, -0.98, -1.28, -1.58], "optB88-vdW": [0.61, -1.18, -1.49, -1.79], "RPBE": [0.92, -0.88, -1.18, -1.48]}, "agreement": "The functionals agree on the sign at 300 °C, where they differ by up to 0.44 eV, or 32% of its mean size.", "by_other_methods": {"about": "Enthalpy at 298 K, partly from measurement. The gases and the solid's free atoms are in each method, in Gaussians, with rev-vdW-DF2's vibrations. The atoms condense by their elements' measured enthalpies of sublimation (CRC Handbook, 2000), and a compound forms from its elements in rev-vdW-DF2. It has no spin–orbit coupling, whose lowering of a heavy atom would put deposition further downhill. No rate or simulation uses it. Against the tabulated enthalpies of 12 reductions of gaseous halides and oxides by H₂, the mean absolute error was 0.46 eV (20% of the mean size) in ωB97M-V, 0.55 (23%) in ωB97M(2) and 0.35 (15%) in CCSD(T). So ωB97M-V missed our pass mark (0.5 eV and 15%). On the 26 reactions by which the slabs' methods were checked, the mean absolute error was 0.72 eV (21% of the mean size) in ωB97M-V, 0.85 (25%) in ωB97M(2) and 0.32 (9.4%) in CCSD(T). On the 3 that burn ligands, the mean absolute error was 1.68 eV (2.7% of the mean size) in ωB97M-V, 1.68 (2.7%) in ωB97M(2) and 0.32 (2.1%) in CCSD(T) (on the 1 that gave a value). No scored case had Rh or Ir.", "enthalpy_at_25_°C_eV": {"CCSD(T)": -1.16, "ωB97M-V": -1.37, "ωB97M(2)": -0.72}}}, "doses": [{"dose": "MoOCl3", "sum": "MoOCl3(g) + 8/3 Si* → Mo(s) + 1/3 SiCl2(g) + 7/3 SiCl* + O*", "steps": [{"step": "MoOCl3(g) → MoOCl3*", "rev-vdW-DF2": [-5.36, 0.0, 3.7, 3.7, 3.7], "r²SCAN+rVV10": [-5.81, 0.0, 3.7, 3.7, 3.7], "optB88-vdW": [-5.28, 0.0, 3.7, 3.7, 3.7], "RPBE": [-3.18, 0.0, 3.7, 3.7, 3.7]}, {"step": "MoOCl3* → MoOCl2* + Cl*, with no saddle by assumption", "note": "Many starts of MoOCl3* fell apart as they relaxed on the learned potential PET-MAD, so the simulation lets it split and rejoin with no saddle, beside any path that has one. DFT didn't test that.", "reaction_energy_eV": {"rev-vdW-DF2": -0.36, "r²SCAN+rVV10": -0.29, "optB88-vdW": -0.4, "RPBE": -0.56}}, {"step": "MoOCl2* → MoCl2* + O*", "rev-vdW-DF2": [-0.74, 0.19, 10.3, 10.6, 10.9], "r²SCAN+rVV10": [-0.73, 0.15, 10.7, 11.0, 11.2], "optB88-vdW": [-0.75, 0.19, 10.3, 10.6, 10.9], "RPBE": [-0.85, 0.04, 11.9, 11.9, 12.0], "bonds_at_the_saddle": "Mo–O 2.53 Å", "log10_prefactor": 12.3}, {"step": "MoCl2* → MoCl* + Cl*", "rev-vdW-DF2": [0.04, 0.38, 8.8, 9.5, 10.0], "r²SCAN+rVV10": [-0.01, 0.35, 9.1, 9.8, 10.2], "optB88-vdW": [0.06, 0.4, 8.6, 9.3, 9.9], "RPBE": [0.11, 0.49, 7.7, 8.6, 9.2], "bonds_at_the_saddle": "Mo–Cl 2.88 Å", "log10_prefactor": 12.8}, {"step": "MoCl* → Mo* + Cl*", "rev-vdW-DF2": [-0.3, 0.09, 11.7, 11.9, 12.0], "r²SCAN+rVV10": [-0.32, 0.08, 11.8, 12.0, 12.1], "optB88-vdW": [-0.28, 0.09, 11.7, 11.9, 12.0], "RPBE": [-0.19, 0.14, 11.2, 11.5, 11.6], "bonds_at_the_saddle": "Mo–Cl 2.72 Å", "log10_prefactor": 12.7}, {"step": "Cl* + Si* → SiCl*", "times": "8/3", "rev-vdW-DF2": [0.86, 1.22, -0.1, 2.1, 3.7], "r²SCAN+rVV10": [0.9, 1.31, -1.1, 1.3, 3.0], "optB88-vdW": [0.84, 1.21, 0.0, 2.3, 3.8], "RPBE": [0.49, 1.0, 2.2, 4.1, 5.4], "bonds_at_the_saddle": "Si–Cl 2.17 Å", "log10_prefactor": 12.9}, {"step": "SiCl* + Cl* → SiCl2*", "times": "1/3", "note": "In DFT further bonds parted beyond its top.", "rev-vdW-DF2": [1.32, 1.33, -1.2, 1.2, 2.9], "r²SCAN+rVV10": [1.5, 1.52, -3.3, -0.5, 1.5], "optB88-vdW": [1.32, 1.32, -1.2, 1.3, 3.0], "RPBE": [1.46, 1.48, -2.9, -0.2, 1.8], "bonds_at_the_saddle": "Cl–Si 2.40 Å", "log10_prefactor": 12.9}, {"step": "SiCl2* → SiCl2(g)", "times": "1/3", "rev-vdW-DF2": [3.06, 3.06, -15.0, -9.5, -5.6], "r²SCAN+rVV10": [3.47, 3.47, -19.3, -13.1, -8.7], "optB88-vdW": [2.98, 2.98, -14.0, -8.7, -5.0], "RPBE": [2.12, 2.12, -4.8, -1.1, 1.5], "log10_prefactor": 17.5}, {"step": "Mo* → Mo(s)", "reaction_energy_eV": {"rev-vdW-DF2": -1.12, "r²SCAN+rVV10": -1.18, "optB88-vdW": -1.03, "RPBE": -0.99}}]}, {"dose": "SiH(CH3)3", "sum": "8/3 SiH(CH3)3(g) + 7/3 SiCl* + O* → 7/3 SiCl(CH3)3(g) + CO(g) + 17/6 H2(g) + 8/3 Si*", "steps": [{"step": "SiH(CH3)3(g) → SiH(CH3)3*", "times": "8/3", "rev-vdW-DF2": [-0.42, 0.0, 5.0, 4.9, 4.9], "r²SCAN+rVV10": [-0.55, 0.0, 5.0, 4.9, 4.9], "optB88-vdW": [-0.48, 0.0, 5.0, 4.9, 4.9], "RPBE": [0.44, 0.44, -2.6, -1.7, -1.0]}, {"step": "SiH(CH3)3* → Si(CH3)3* + H*, with no saddle by assumption", "times": "8/3", "note": "Many starts of SiH(CH3)3* fell apart as they relaxed on the learned potential PET-MAD, so the simulation lets it split and rejoin with no saddle, beside any path that has one. DFT didn't test that.", "reaction_energy_eV": {"rev-vdW-DF2": -1.48, "r²SCAN+rVV10": -1.64, "optB88-vdW": -1.29, "RPBE": -1.11}}, {"step": "Si(CH3)3* → Si(CH3)2* + CH3*", "times": "1/3", "rev-vdW-DF2": [-0.39, 0.49, 7.9, 8.8, 9.4], "r²SCAN+rVV10": [-0.43, 0.5, 7.8, 8.7, 9.3], "optB88-vdW": [-0.31, 0.55, 7.3, 8.3, 8.9], "RPBE": [-0.32, 0.61, 6.7, 7.7, 8.5], "bonds_at_the_saddle": "Si–C 2.30 Å", "log10_prefactor": 13.1}, {"step": "Si(CH3)2* → SiCH3* + CH3*", "times": "1/3", "rev-vdW-DF2": [-0.9, 0.22, 10.5, 10.9, 11.1], "r²SCAN+rVV10": [-0.99, 0.22, 10.5, 10.9, 11.2], "optB88-vdW": [-0.83, 0.25, 10.2, 10.6, 10.9], "RPBE": [-0.81, 0.28, 9.8, 10.3, 10.7], "bonds_at_the_saddle": "C–Si 2.20 Å", "log10_prefactor": 12.8}, {"step": "SiCH3* → CH3* + Si*", "times": "1/3", "rev-vdW-DF2": [-0.04, 1.19, 0.0, 2.1, 3.6], "r²SCAN+rVV10": [-0.04, 1.3, -1.1, 1.2, 2.8], "optB88-vdW": [0.03, 1.23, -0.4, 1.8, 3.3], "RPBE": [0.34, 1.48, -3.0, -0.4, 1.5], "bonds_at_the_saddle": "C–Si 2.20 Å", "log10_prefactor": 12.6}, {"step": "SiCl* → Cl* + Si*", "times": "7/3", "rev-vdW-DF2": [-0.86, 0.36, 8.4, 9.0, 9.5], "r²SCAN+rVV10": [-0.9, 0.41, 7.8, 8.6, 9.1], "optB88-vdW": [-0.84, 0.37, 8.3, 9.0, 9.5], "RPBE": [-0.49, 0.51, 6.8, 7.7, 8.4], "bonds_at_the_saddle": "Si–Cl 2.17 Å", "log10_prefactor": 12.2}, {"step": "Si(CH3)3* + Cl* → SiCl(CH3)3*", "times": "7/3", "rev-vdW-DF2": [1.63, 1.99, -7.7, -3.9, -1.2], "r²SCAN+rVV10": [1.81, 2.19, -9.8, -5.7, -2.7], "optB88-vdW": [1.45, 1.88, -6.5, -2.9, -0.4], "RPBE": [1.03, 1.64, -4.0, -0.9, 1.4], "bonds_at_the_saddle": "Si–Cl 2.46 Å", "log10_prefactor": 13.6}, {"step": "SiCl(CH3)3* → SiCl(CH3)3(g)", "times": "7/3", "rev-vdW-DF2": [0.68, 0.68, 9.2, 10.3, 11.0], "r²SCAN+rVV10": [0.79, 0.79, 8.0, 9.3, 10.2], "optB88-vdW": [0.77, 0.77, 8.3, 9.6, 10.4], "RPBE": [-0.2, 0.0, 13.0, 13.1, 13.1], "log10_prefactor": 16.3}, {"step": "CH3* → CH2* + H*", "rev-vdW-DF2": [-0.24, 0.65, 7.5, 8.5, 9.2], "r²SCAN+rVV10": [-0.32, 0.68, 7.2, 8.2, 9.0], "optB88-vdW": [-0.21, 0.69, 7.1, 8.2, 8.9], "RPBE": [-0.2, 0.69, 7.2, 8.2, 9.0], "bonds_at_the_saddle": "C–H 1.59 Å", "log10_prefactor": 14.3}, {"step": "CH2* → CH* + H*", "rev-vdW-DF2": [-0.77, 0.17, 11.3, 11.5, 11.6], "r²SCAN+rVV10": [-0.85, 0.16, 11.4, 11.5, 11.7], "optB88-vdW": [-0.77, 0.2, 11.0, 11.2, 11.4], "RPBE": [-0.75, 0.18, 11.2, 11.4, 11.5], "bonds_at_the_saddle": "C–H 1.51 Å", "log10_prefactor": 13.0}, {"step": "CH* → C* + H*", "rev-vdW-DF2": [-0.01, 1.11, 2.3, 4.2, 5.5], "r²SCAN+rVV10": [-0.03, 1.18, 1.5, 3.5, 4.9], "optB88-vdW": [0.04, 1.17, 1.6, 3.6, 5.0], "RPBE": [0.16, 1.24, 0.9, 3.0, 4.5], "bonds_at_the_saddle": "C–H 1.53 Å", "log10_prefactor": 13.9}, {"step": "C* + O* → CO*", "rev-vdW-DF2": [1.73, 2.56, -13.8, -9.0, -5.7], "r²SCAN+rVV10": [1.88, 2.79, -16.1, -11.0, -7.4], "optB88-vdW": [1.71, 2.54, -13.5, -8.8, -5.5], "RPBE": [1.4, 2.42, -12.3, -7.8, -4.7], "bonds_at_the_saddle": "C–O 1.88 Å", "log10_prefactor": 13.5}, {"step": "CO* → CO(g)", "rev-vdW-DF2": [1.97, 1.97, -4.7, -1.1, 1.4], "r²SCAN+rVV10": [2.17, 2.17, -6.7, -2.8, -0.1], "optB88-vdW": [1.91, 1.91, -4.0, -0.5, 1.8], "RPBE": [1.45, 1.45, 0.9, 3.5, 5.3], "log10_prefactor": 16.2}, {"step": "2 H* → H2*, with no saddle by assumption", "times": "17/6", "note": "Many starts of H2* fell apart as they relaxed on the learned potential PET-MAD, so the simulation lets it split and rejoin with no saddle, beside any path that has one. DFT didn't test that.", "reaction_energy_eV": {"rev-vdW-DF2": 1.01, "r²SCAN+rVV10": 1.13, "optB88-vdW": 0.99, "RPBE": 0.95}}, {"step": "H2* → H2(g)", "times": "17/6", "rev-vdW-DF2": [0.4, 0.4, 10.5, 11.1, 11.6], "r²SCAN+rVV10": [0.49, 0.49, 9.5, 10.3, 10.9], "optB88-vdW": [0.35, 0.35, 11.0, 11.6, 11.9], "RPBE": [0.21, 0.21, 12.6, 12.8, 13.0], "log10_prefactor": 14.7}]}]}, "competing_reactions": {"fastest_steps_of_each_reactant_and_ligand": {"MoOCl3*": [{"step": "MoOCl3* → MoOCl2* + Cl*, with no saddle by assumption", "values": "as above"}, {"step": "MoOCl3* → MoOCl2* + Cl*", "rev-vdW-DF2": [-0.36, 0.2, 10.3, 10.6, 10.9], "r²SCAN+rVV10": [-0.29, 0.24, 9.9, 10.3, 10.6], "optB88-vdW": [-0.4, 0.18, 10.5, 10.9, 11.1], "RPBE": [-0.56, 0.17, 10.6, 10.9, 11.1], "bonds_at_the_saddle": "Mo–Cl 3.12 Å", "log10_prefactor": 12.4}, {"step": "MoOCl3* → MoCl3* + O*", "note": "In DFT further bonds parted beyond its top.", "rev-vdW-DF2": [0.12, 0.57, 6.6, 7.6, 8.4], "r²SCAN+rVV10": [0.18, 0.62, 6.0, 7.2, 8.0], "optB88-vdW": [0.08, 0.53, 7.0, 8.0, 8.7], "RPBE": [-0.21, 0.46, 7.8, 8.6, 9.2], "bonds_at_the_saddle": "Mo–O 2.72 Å", "log10_prefactor": 12.6}, {"step": "MoOCl3* → MoOCl3(g)", "rev-vdW-DF2": [5.36, 5.36, -37.1, -27.3, -20.4], "r²SCAN+rVV10": [5.81, 5.81, -41.9, -31.3, -23.8], "optB88-vdW": [5.28, 5.28, -36.2, -26.6, -19.8], "RPBE": [3.18, 3.18, -13.8, -8.1, -4.1], "log10_prefactor": 19.8}], "SiH(CH3)3*": [{"step": "SiH(CH3)3* → Si(CH3)3* + H*, with no saddle by assumption", "values": "as above"}, {"step": "SiH(CH3)3* → SiH(CH3)3(g)", "rev-vdW-DF2": [0.42, 0.42, 11.4, 12.1, 12.6], "r²SCAN+rVV10": [0.55, 0.55, 10.1, 11.0, 11.6], "optB88-vdW": [0.48, 0.48, 10.8, 11.6, 12.1], "RPBE": [-0.44, 0.0, 13.0, 13.1, 13.1], "log10_prefactor": 15.8}, {"step": "SiH(CH3)3* → Si(CH3)3* + H*", "note": "Its top isn't a converged saddle, but is held where a learned potential's was.", "rev-vdW-DF2": [-1.48, 0.17, 9.8, 10.1, 10.2], "r²SCAN+rVV10": [-1.64, 0.15, 10.0, 10.2, 10.4], "optB88-vdW": [-1.29, 0.22, 9.2, 9.6, 9.8], "RPBE": [-1.11, 0.32, 8.2, 8.7, 9.1], "log10_prefactor": 11.5}]}, "the_precursor_alone": {"about": "One dose and purge of the precursor on the clean face at 400 °C, in rev-vdW-DF2's simulation.", "gases_given_off_less_taken_up_per_nm2": {"MoOCl3(g)": -42000, "MoCl4(g)": 21000, "MoO2Cl2(g)": 21000, "MoOCl4(g)": 1.0, "MoOCl2(g)": 0.3, "MoCl3(g)": 0.089}, "left_on_each_nm2": {"O*": 8.6, "Cl*": 4.0}, "doubt": "For its gases to leave at 400 °C, the model's crowding has to weaken their binding: MoCl4's by at least 3.1 eV, MoO2Cl2's by at least 2.4 eV, MoOCl4's by at least 3.6 eV and MoOCl2's by at least 2.4 eV. On a real face they may stay, or react in another way.", "one_of_its_routes": "MoOCl3(g) → 1/2 MoCl4(g) + 1/2 MoO2Cl2(g)", "steps": [{"step": "MoOCl3(g) → MoOCl3*", "values": "as above"}, {"step": "MoOCl3* → MoOCl2* + Cl*, with no saddle by assumption", "times": "1/2", "values": "as above"}, {"step": "MoOCl3* + Cl* → MoOCl4*", "times": "1/2", "rev-vdW-DF2": [1.06, 1.06, 1.4, 3.3, 4.7], "r²SCAN+rVV10": [1.11, 1.11, 0.9, 3.0, 4.4], "optB88-vdW": [1.06, 1.06, 1.3, 3.3, 4.7], "RPBE": [0.89, 0.89, 3.2, 4.9, 6.0], "bonds_at_the_saddle": "Mo–Cl 2.58 Å", "log10_prefactor": 12.7}, {"step": "MoOCl4* → MoCl4* + O*", "times": "1/2", "note": "In DFT further bonds parted beyond its top.", "rev-vdW-DF2": [-1.16, 0.16, 10.8, 11.0, 11.2], "r²SCAN+rVV10": [-1.18, 0.18, 10.5, 10.8, 11.0], "optB88-vdW": [-1.22, 0.12, 11.1, 11.4, 11.5], "RPBE": [-1.12, 0.12, 11.1, 11.3, 11.5], "bonds_at_the_saddle": "Mo–O 2.56 Å", "log10_prefactor": 12.4}, {"step": "MoCl4* → MoCl4(g)", "times": "1/2", "rev-vdW-DF2": [5.74, 5.74, -42.1, -31.6, -24.3], "r²SCAN+rVV10": [5.91, 5.91, -43.9, -33.1, -25.5], "optB88-vdW": [5.64, 5.64, -41.0, -30.7, -23.5], "RPBE": [3.59, 3.59, -19.2, -12.7, -8.2], "log10_prefactor": 18.9}, {"step": "MoOCl2* + O* → MoO2Cl2*", "times": "1/2", "note": "In DFT further bonds parted beyond its top.", "rev-vdW-DF2": [0.33, 0.62, 5.9, 7.1, 7.9], "r²SCAN+rVV10": [0.31, 0.66, 5.4, 6.7, 7.5], "optB88-vdW": [0.39, 0.61, 6.0, 7.1, 7.9], "RPBE": [0.53, 0.61, 6.0, 7.1, 7.9], "bonds_at_the_saddle": "Mo–O 2.79 Å", "log10_prefactor": 12.5}, {"step": "MoO2Cl2* → MoO2Cl2(g)", "times": "1/2", "rev-vdW-DF2": [4.99, 4.99, -34.5, -25.3, -18.9], "r²SCAN+rVV10": [5.57, 5.57, -40.6, -30.4, -23.3], "optB88-vdW": [4.94, 4.94, -33.9, -24.9, -18.6], "RPBE": [2.88, 2.88, -12.0, -6.7, -3.1], "log10_prefactor": 18.6}]}, "by_thermodynamics": {"about": "Each reactant's most favourable overall reaction by itself or with the film, whatever its rate, among the calculated solids and this network's gases, by rev-vdW-DF2's free energy at 300 °C.", "MoOCl3": {"reaction": "Mo(s) + MoOCl3(g) → 3/2 MoCl2(s) + 1/2 MoO2(s)", "electronic energy, and free energy at 200, 300 and 400 °C with each gas at 1 bar, in eV": {"rev-vdW-DF2": [-2.56, -1.25, -0.99, -0.74], "r²SCAN+rVV10": [-2.8, -1.49, -1.23, -0.97], "optB88-vdW": [-2.76, -1.45, -1.2, -0.94], "RPBE": [-0.93, 0.38, 0.64, 0.9]}, "agreement": "The functionals disagree on the sign at 300 °C, where they differ by up to 1.87 eV, or 184% of its mean size."}, "SiH(CH3)3": {"reaction": "9 Mo(s) + SiH(CH3)3(g) → Mo3Si(s) + 3 Mo2C(s) + 5 H2(g)", "electronic energy, and free energy at 200, 300 and 400 °C with each gas at 1 bar, in eV": {"rev-vdW-DF2": [-0.71, -3.59, -4.0, -4.42], "r²SCAN+rVV10": [-0.13, -3.01, -3.42, -3.84], "optB88-vdW": [-0.32, -3.21, -3.61, -4.04], "RPBE": [0.43, -2.45, -2.85, -3.28]}, "agreement": "The functionals agree on the sign at 300 °C, where they differ by up to 1.15 eV, or 33% of its mean size."}}, "decomposition_in_the_gas": {"method": "Single points in Gaussian bases in our DFT code, on PBE0-D3(BJ) structures, for the single steps that a search with the learned potential OrbMol-v2 found likeliest. Saddles have transition-state theory's rates, and bonds that break without one a ceiling, from rejoining at every collision. The rates are for 10 Pa of the vapour in 100 Pa of N2, and are forward ones alone, so less is lost where the products rejoin. Surfaces, chains and routes of several steps aren't counted, and can be far faster. Against 5 measured rates of silanes' and aluminium alkyls' eliminations at high pressure, the rates were off by a mean factor of 18.1 in ωB97M-V, 19.8 in PBE0-D3(BJ) and 86.0 in r²SCAN-D4. As free-energy barriers, in ωB97M-V, 8 differences between them of over 0.2 eV (0.68 on average) were 29% off, and 100% had the right sign. So ωB97M-V missed our pass mark (tenfold, with differences under 50% off and 85% right in sign). No transition metal's rate was checked, nor the slowing at low pressure. These rates aren't in the simulation.", "MoOCl3": {"fastest_at_400_°C": "MoOCl3 → MoOCl2 + Cl", "doubts": ["Some of these results are doubtful; see the notes after them."], "log10 of a ceiling on the calculated channels' forward rate per second at 200, 300 and 400 °C": {"ωB97M-V": [-18.6, -13.0, -9.1], "PBE0-D3(BJ)": [-19.8, -13.9, -9.9], "r²SCAN-D4": [-22.2, -15.8, -11.4], "ωB97M(2)": [-19.8, -13.9, -9.8], "CCSD(T)": [-18.5, -12.8, -9.0]}, "notes_on_the_results": {"doubts": ["The splitting of Mo2O2Cl6 isn't counted as decomposition. In ωB97M-V, 31.3% of the formula units in 10 Pa are single MoOCl3 at 100 °C, and 100% at 400 °C. The total lacks their reactions with each other, and the oligomers' own channels."]}}, "SiH(CH3)3": {"fastest_at_400_°C": "SiH(CH3)3 → Si(CH3)2 + CH4", "log10 of the calculated channels' forward rate per second at 200, 300 and 400 °C": {"ωB97M-V": [-21.5, -15.3, -10.8], "PBE0-D3(BJ)": [-20.0, -14.0, -9.5], "r²SCAN-D4": [-19.3, -13.0, -8.4], "ωB97M(2)": [-22.0, -15.7, -11.0], "CCSD(T)": [-21.1, -14.9, -10.3]}}}}, "simulated_growth": {"about": "Simulated every 25 °C. Growth is the metal's atoms a nm² in the last cycle, and counts from 0.15. It's unlimited, as in chemical vapour deposition, if it's over 30 or if a dose of the precursor by itself still deposits over a quarter as much after 200 to 1,900 s of it, on the shared steps, which lack any traps or routes that this cycle's add. That deposit may then still be changing, by tenfold or more. What one reactant deposits otherwise is named at about that share, and etching is a net loss of the metal. Such rates assume an endless supply of gas. Self-limited growth needn't be saturated, since the cycle may clear the residues that stop a reactant by itself. A window is where growth is self-limited, the metal's share of the deposit is within 9 at.% of the film's, the precursor doesn't go on depositing with its residues, and no foreign solid is named. One is named only if it's favoured at the end of every dose (in unlimited growth, of the precursor's), among the elements and the incomplete set of compounds, nearly all binary, that were calculated. The face also has to hold over one atom a nm² of each of its foreign elements, even if only in whole ligands, so a solid may be favoured within a window too. Of several, the one that gains most for each of its atoms is named, though another may be more stable. Where the cycles swing, and no solid passes that test in all of them, one that passes it in over half of them is named. Wherever growth passed those tests as self-limited, up to five cycles were also run with the precursor's dose 100 times as long, and likewise with that of any co-reactant with Al or Zn. The precursor's part of a deposit is its metal, and that co-reactant's is all the rest. Unless that part was then under 4.5 atoms a nm², or under 7.5 times the usual growth, whole runs followed with the dose 10 and 100 times as long, and one that swings gives its mean. A rise from one length to the next is steep if each usual dose's length adds over 0.15 atoms a nm², and over a quarter of the usual growth. Growth doesn't count as self-limited where that part passes 45 atoms a nm² (80 for the precursor on a metal, with a co-reactant of Si or B, or with one of Al or Zn where the precursor alone deposits under 0.15) with or after a steep rise, even if it then levels off. Where the hundredfold dose gave under 45, but over 13.5 and over 22.5 times the usual growth, a dose 1,000 times as long was run too, which counts only if its own rise is steep. All those runs start from the clean face, which a longer dose can poison sooner, so a rise can be missed. The amounts are given up to 400 °C, and not for the further runs. All four functionals put every checked deposition from a halide, a carbonyl or RuO4 too far uphill, by about half of its enthalpy's mean size, so a lack of growth, or etching, may be false even where they agree.", "doubt": "MoCl3 or MoCl4 or MoOCl2 leaves as fast as its vapour pressure in the model allows at 50 to 150 and 350 to 375 °C in optB88-vdW. That rate is an upper bound, and the pressure can be several powers of ten off, so any etching, onset or end of growth there is unsure. At 350 °C in rev-vdW-DF2; 375 °C in optB88-vdW the cycles don't settle, but swing, and their mean is given. Such swings need the model's uniform layer, and may not be real. Near or below the simulated amounts of C*, DFT's layers rebuild the face or react, so their saturation is unsure, and a real face may go on reacting.", "rev-vdW-DF2": {"outcomes": {"50 to 650 °C": "no growth of Mo, with solid C favoured"}, "°C": [100, 150, 200, 250, 300, 350, 400], "Mo in a cycle": [0, 0, 0, 0, 0, 0.013, 0], "Mo from the precursor alone": [0, 0, 0.0059, 0.13, 0.14, 0.14, 0.18], "where_the_layer_swings_from_cycle_to_cycle_so_that_the_last_ones'_mean_is_given": "350 °C", "at_400_°C_where_the_cycles_give_no_growth": {"left_on_each_nm2": {"C2*": 6.7, "Si*": 6.4, "SiCH3*": 2.2, "SiCl*": 1.3}}}, "r²SCAN+rVV10": {"outcomes": {"50 to 275 °C": "no growth of Mo, with solid C favoured", "300 to 450 °C": "no growth of Mo, with solid SiO2 favoured", "475 °C": "self-limited growth, with solid SiO2 favoured", "500 to 575 °C": "no growth of Mo, with solid C favoured", "600 to 650 °C": "self-limited growth, with solid SiO2 favoured"}, "°C": [100, 150, 200, 250, 300, 350, 400], "Mo in a cycle": [0, 0, 0, 0, 0, 0, 0], "Mo from the precursor alone": [0, 0, 0, 0, 0, 0, 0], "still_changing_in_the_last_cycle": "500 °C", "where_the_layer_swings_from_cycle_to_cycle_so_that_the_last_ones'_mean_is_given": "550 °C", "at_400_°C_where_the_cycles_give_no_growth": {"left_on_each_nm2": {"O*": 14, "SiCH3*": 4.6, "SiCl*": 1.3, "Si*": 1.1}}}, "optB88-vdW": {"outcomes": {"50 to 650 °C": "no growth of Mo, with solid C favoured"}, "°C": [100, 150, 200, 250, 300, 350, 400], "Mo in a cycle": [0, 0, 0, 0, 0, 0, 0], "Mo from the precursor alone": [0, 0.0054, 0.0056, 0.067, 0.069, 0.081, 0.076], "where_the_layer_swings_from_cycle_to_cycle_so_that_the_last_ones'_mean_is_given": "375 °C", "at_400_°C_where_the_cycles_give_no_growth": {"left_on_each_nm2": {"C2*": 6.6, "SiCH3*": 4.6, "Si*": 2.5, "C*": 1.0}}}, "RPBE": {"outcomes": {"50 to 75 °C": "no growth of Mo", "100 to 650 °C": "no growth of Mo, with solid C favoured"}, "°C": [100, 150, 200, 250, 300, 350, 400], "Mo in a cycle": [0, 0, 0, 0, 0, 0, 0], "Mo from the precursor alone": [0, 0, 0, 0, 0, 0, -2.0], "at_400_°C_where_the_cycles_give_no_growth": {"left_on_each_nm2": {"C2*": 6.7, "SiCH3*": 6.5, "C*": 0.59, "Si*": 0.061}, "most_limiting_step": "None was confirmed. Making C2* + O* → CCO* ten times faster both ways raises the growth a few cycles later from 2.4e-05 to 0.00013, the most of 44 tried that pile up no residue, but that gain fades. Over the last 20 of 200 more cycles the mean growth is 6e-09 with that haste, and 2.4e-10 without. No other step was followed so long."}}, "rev-vdW-DF2, if every adsorbate crowds every other": {"50 to 350 °C": "no growth of Mo", "375 to 500 °C": "unlimited growth", "525 to 600 °C": "no growth of Mo", "625 to 650 °C": "self-limited growth"}, "rev-vdW-DF2, if a metal atom can join or leave the film with one halogen, as at a kink": {"50 to 650 °C": "no growth of Mo, with solid C favoured"}}, "one_simulated_cycle": {"about": "Cycle 100 of rev-vdW-DF2's simulation at 400 °C, on each nm². Only the largest amounts are given.", "doses": [{"dose": "MoOCl3", "gases_given_off_less_taken_up": {}, "left_after_its_purge": {"C2*": 6.7, "Si*": 6.3, "SiCH3*": 2.2, "SiCl*": 1.3, "C*": 0.86}}, {"dose": "SiH(CH3)3", "gases_given_off_less_taken_up": {"CH3(g)": 0.043, "SiH(CH3)3(g)": -0.02, "CH4(g)": 0.015}, "left_after_its_purge": {"C2*": 6.7, "Si*": 6.4, "SiCH3*": 2.2, "SiCl*": 1.3, "C*": 0.86}}], "atoms_still_piling_up_in_each_cycle": {"Si": 0.014}}, "simulated_window_up_to_400_°C": {"rev-vdW-DF2": "none", "r²SCAN+rVV10": "none", "optB88-vdW": "none", "RPBE": "none", "agreement": "No functional has one.", "rev-vdW-DF2, if every adsorbate crowds every other": "none", "rev-vdW-DF2, if the steps whose tops weren't found have no barrier": "none", "rev-vdW-DF2, if a metal atom can join or leave the film with one halogen, as at a kink": "none"}}